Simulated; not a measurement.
{"formula": "BaGaAlO4", "space_group": "C2", "property": "elastic stiffness", "method": {"name": "r²SCAN, from the stresses under strains of about 1% with the atoms relaxed, at 0 K", "program": "dft", "known_error": "In our tests of r²SCAN on semiconductors and insulators without moments, the bulk modulus was typically 6% from the measured one (167 crystals), and the shear modulus 4%, mostly too high (57)."}, "notes": ["The constants are the independent ones, in Voigt's notation, with x along a and y in the plane of a and b.", "The first three moduli are a polycrystal's, as Hill's means of Reuss's and Voigt's bounds, and they give the sound speeds and the Debye temperature. The hydrostatic bulk modulus is a single crystal's, in the limit of zero pressure. The minimum conductivity is Cahill's estimate of what vibrations alone would carry in the same solid fully disordered, at high temperature, and isn't the crystal's.", "An elastically stable crystal can still have unstable vibrations.", "The remaining notes are on the crystal's structure and ground state.", "The gap in r²SCAN is typically 20 to 30% too narrow, by our tests."], "caution": "The crystal's structure or ground state is in some doubt; see the notes after the results.", "structure": {"cell": {"a": 9.174, "b": 5.258, "c": 8.92, "beta": 91.87}, "sites": [["Ba", "4c", 0.008, 0, 0.2401], ["Ga", "4c", 0.1655, 0.4706, 0.5552], ["Al", "4c", 0.1669, 0.5218, 0.9451], ["O", "2a", 0, 0.6474, 0], ["O", "2b", 0, 0.2889, 0.5], ["O", "4c", 0.1657, 0.5812, 0.7508], ["O", "4c", 0.1794, 0.7488, 0.4356], ["O", "4c", 0.1829, 0.1938, 0.9804]], "relaxed_in": "r²SCAN", "starting_structure": "a calculated one from the Materials Project"}, "values": {"bulk_modulus_GPa": 77.9, "shear_modulus_GPa": 38.8, "young_modulus_GPa": 99.8, "poisson_ratio": 0.29, "elastically_stable": true, "elastic_constants_GPa": {"C11": 123, "C12": 63.5, "C13": 49.8, "C22": 117, "C23": 49.5, "C33": 139, "C44": 50.0, "C55": 47.9, "C66": 31.9, "C15": 15.4, "C25": -2.9, "C35": 6.1, "C46": 1.6}, "density_g_per_cm3": 4.6, "hydrostatic_bulk_modulus_GPa": 77.5, "bulk_modulus_bounds_GPa": [77.5, 78.3], "shear_modulus_bounds_GPa": [37.2, 40.4], "universal_anisotropy_index": 0.44, "bulk_over_shear_modulus": 2.01, "young_moduli_along_x_y_z_GPa": [78.9, 77.1, 112], "linear_compressibilities_along_x_y_z_per_TPa": [4.43, 4.35, 4.13], "longitudinal_sound_speed_km_per_s": 5.31, "transverse_sound_speed_km_per_s": 2.9, "mean_sound_speed_km_per_s": 3.24, "debye_temperature_K": 388, "minimum_lattice_thermal_conductivity_W_per_m_K": 1.0}, "ground_state": {"method": "r²SCAN", "program": "dft", "energy_above_hull_meV_per_atom": 14, "magnetic_order": "none"}, "notes_on_the_results": {"notes": ["The remaining notes are on the crystal's structure and ground state.", "The crystal's relaxation moved far from the starting structure."]}, "run_times": {"this_property": ["r²SCAN relaxation in a fixed cell for the elastic constants, 2 runs (14 atoms, 96 k-points): 33 s (4 steps) and 41 s (5 steps) on 4 vCPUs (Intel Xeon 6975P-C).", "r²SCAN relaxation in a fixed cell for the elastic constants, 6 runs (14 atoms, 96 k-points): from 14 s (6 steps) to 29 s (5 steps) on 16 vCPUs (AMD EPYC), summing to 2.2 min.", "r²SCAN relaxation in a fixed cell for the elastic constants (14 atoms, 96 k-points, 5 steps): 4 s on one H100 GPU.", "Together these used 40 vCPU-minutes and 4 s of an H100."]}}